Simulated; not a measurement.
{"formula": "C20H8N2S4", "space_group": "P2_1", "property": "spin–orbit splittings at the band edges", "method": {"name": "r²SCAN with spin–orbit coupling", "program": "dft", "known_error": "In our tests on 11 semiconductors with no atom heavier than tellurium, r²SCAN's split-off energies were typically 5% under the measured ones (in Carrier and Wei, arXiv:cond-mat/0403409), while its gaps are usually too narrow, and its spin splittings have had only one test against measurement (Sakano et al., arXiv:1205.3005)."}, "notes": ["The bands, and so the gap, were made self-consistent with spin–orbit coupling, with no atom moved.", "Coordinates of k are in the reciprocal axes of the conventional cell."], "caution": "The crystal's structure or ground state is in some doubt; see the notes after the results.", "values": {"r²SCAN_gap_without_the_coupling_eV": 1.89, "r²SCAN_gap_with_the_coupling_eV": 1.89, "valence_top_at": "near k = (0.5, 0.46, −0.5)", "conduction_bottom_at": "zone-boundary point k = (0, 0, 0.5)", "valence_spin_splitting_meV": 0, "conduction_spin_splitting_meV": 0, "conduction_spin_splitting_coefficient_α_eV_Å": "under 0.05"}, "structure": {"cell": {"a": 12.464, "b": 4.85, "c": 13.243, "beta": 97.3}, "sites": [["C", "2a", 0.0042, 0.0219, 0.099], ["C", "2a", 0.0178, 0.6829, 0.5882], ["C", "2a", 0.0323, 0.3466, 0.8324], ["C", "2a", 0.0445, 0.8838, 0.6592], ["C", "2a", 0.0459, 0.4724, 0.2939], ["C", "2a", 0.0513, 0.6748, 0.2162], ["C", "2a", 0.1402, 0.3326, 0.3321], ["C", "2a", 0.1505, 0.7245, 0.1809], ["C", "2a", 0.2411, 0.3745, 0.2949], ["C", "2a", 0.2466, 0.5772, 0.2166], ["C", "2a", 0.3543, 0.158, 0.9356], ["C", "2a", 0.3749, 0.2936, 0.5814], ["C", "2a", 0.3881, 0.8335, 0.7988], ["C", "2a", 0.3926, 0.642, 0.7192], ["C", "2a", 0.4179, 0.2634, 0.2891], ["C", "2a", 0.4236, 0.4666, 0.211], ["C", "2a", 0.4557, 0.1874, 0.9093], ["C", "2a", 0.4766, 0.4005, 0.5976], ["C", "2a", 0.4773, 1, 0.8319], ["C", "2a", 0.4881, 0.6036, 0.6758], ["H", "2a", 0.0414, 0.676, 0.947], ["H", "2a", 0.0703, 0.5785, 0.5418], ["H", "2a", 0.1151, 0.3435, 0.8158], ["H", "2a", 0.1257, 0.9642, 0.6776], ["H", "2a", 0.3173, 0.2712, 0.9925], ["H", "2a", 0.3432, 0.1435, 0.5253], ["H", "2a", 0.4586, 0.8366, 0.4444], ["H", "2a", 0.514, 0.3358, 0.9437], ["N", "2a", 0.3267, 0.2218, 0.33], ["N", "2a", 0.3379, 0.6206, 0.1763], ["S", "2a", 0.1171, 0.0979, 0.4245], ["S", "2a", 0.1399, 0.9831, 0.0908], ["S", "2a", 0.2821, 0.9007, 0.8668], ["S", "2a", 0.2905, 0.4353, 0.6612]], "relaxed_in": "r²SCAN+rVV10", "starting_structure": "a measured one from the Crystallography Open Database"}, "ground_state": {"method": "r²SCAN+rVV10", "program": "dft", "energy_above_hull_meV_per_atom": 231, "magnetic_order": "none"}, "notes_on_the_results": {"notes": ["Without the coupling, neither edge is a threefold level that lies clear of the other bands, so no split-off energy is given.", "Spins at the valence edge: the band's two branches lie within 1 meV of each other. The edge lies 0.054 Å⁻¹ from the zone-boundary point k = (0.5, 0.5, −0.5), where time reversal makes them meet, and 3.9 meV higher than the band there. That is more than the splitting, so the edge has been moved by something else, and no linear coefficient describes it.", "Spins at the conduction edge: the band's two branches lie within 1 meV of each other. Near the zone-boundary point k = (0, 0, 0.5) they have no splitting that is linear in k, or one with a coefficient under 0.05 eV Å.", "The remaining notes are on the crystal's structure and ground state.", "In our tests on crystals of molecules, so narrow a gap in r²SCAN+rVV10 was typically 25 to 40% narrower than HSE06's, which may itself be too narrow."]}, "run_times": {"this_property": ["r²SCAN single point, 2 runs (68 atoms): 16 s (12 k-points) and 50 s (48 k-points) on 16 vCPUs (Intel Xeon).", "r²SCAN single point with band energies, 3 runs (68 atoms, 12 k-points): from 33 s (bands at 20 k-points) to 84 s (bands at 50 k-points) on 16 vCPUs (Intel Xeon), summing to 3.3 min.", "r²SCAN+SOC single point with band energies (68 atoms, 12 k-points, with a search for the band edges over many further k-points): 6.5 min on 16 vCPUs (Intel Xeon).", "Together these used 2.9 vCPU-hours."]}}